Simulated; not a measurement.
{"material": "amorphous Ge₂₅Sn₁₂Te₆₃", "nominal_atomic_percent": {"Ge": 25.0, "Sn": 12.0, "Te": 63.0}, "how_its_cells_were_made": "A learned potential (a NEP) cooled 6 melts of about 100 atoms (starting temperature 1200 K) at 0.7 to 2.1 K/ps, under 0.3 GPa, and another, PET-MAD, annealed them. VASP, in r²SCAN+rVV10 without spin, then relaxed each glass's atoms and volume at 0 K. The melts were cooled under a load, which was chosen to bring six trial glasses near their measured densities. So fast a quench leaves more disorder than a real glass has, and the composition may really crystallise or unmix.", "cell": "Number 2 of 6. One cell's values scatter about the glass's.", "atoms_in_the_cell": {"Ge": 25, "Sn": 12, "Te": 63}, "structure": {"method": "A learned potential's quench, last relaxed in r²SCAN+rVV10 by our DFT code.", "cubic_cell_side_angstrom": 14.861, "positions_angstrom": {"Ge": [[0.16, 4.04, 0.77], [8.88, 2.68, 10.32], [3.12, 3.93, 3.56], [9.97, 12.66, 9.89], [9.02, 3.78, 5.91], [5.99, 12.01, 9.84], [12.31, 13.47, 9.48], [10.65, 8.44, 4.42], [5.88, 8.18, 10.6], [8.62, 13.33, 13.89], [13.02, 10.96, 10.14], [9.48, 7.25, 6.35], [0.34, 13.91, 7.31], [11.86, 5.08, 3.99], [14.62, 0.1, 14.3], [2.11, 10.6, 2.75], [2.98, 14.63, 10.22], [8.09, 11.25, 3.7], [4.52, 10.83, 5.45], [10.04, 6.73, 10.44], [6.14, 4.82, 11.17], [4.72, 0.91, 1.92], [5.03, 10.44, 13.66], [0.52, 7.49, 0.77], [7.62, 10.9, 1.27]], "Sn": [[0.15, 9.91, 6.04], [2.53, 10.13, 10.01], [4.22, 4.15, 14.51], [12.71, 4.79, 13.09], [1.38, 14.27, 2.6], [9.24, 5.45, 0.8], [7.0, 3.9, 2.63], [11.74, 13.38, 1.45], [8.82, 14.43, 6.26], [14.65, 11.21, 14.6], [3.95, 14.06, 5.9], [0.37, 5.47, 6.44]], "Te": [[1.0, 3.04, 8.04], [2.96, 1.65, 12.12], [6.27, 12.93, 0.14], [13.15, 7.67, 4.31], [11.3, 0.43, 5.18], [0.87, 8.16, 8.34], [0.4, 14.7, 9.81], [12.71, 13.35, 13.45], [8.59, 12.03, 7.73], [10.67, 10.56, 11.3], [9.33, 8.07, 2.21], [8.26, 14.05, 11.34], [0.11, 10.33, 11.78], [13.21, 2.28, 7.25], [10.63, 11.06, 4.33], [2.27, 9.46, 0.37], [9.92, 2.52, 3.77], [1.01, 5.83, 13.7], [11.93, 4.51, 1.25], [14.67, 11.78, 3.15], [7.04, 10.34, 11.83], [13.99, 3.48, 4.54], [9.82, 11.1, 14.7], [4.14, 12.17, 2.91], [9.5, 8.73, 8.56], [2.62, 8.87, 4.63], [7.44, 5.83, 5.36], [3.56, 8.33, 12.06], [7.82, 1.96, 7.43], [7.4, 13.78, 3.9], [1.82, 13.38, 14.51], [12.11, 1.29, 9.81], [6.43, 2.28, 0.28], [3.93, 5.63, 9.98], [6.16, 8.86, 0.74], [8.06, 5.17, 9.39], [12.28, 7.78, 13.07], [0.27, 2.11, 12.64], [11.18, 1.33, 13.01], [12.78, 12.94, 6.9], [9.87, 3.82, 12.82], [12.96, 8.7, 8.64], [13.71, 0.83, 1.8], [3.74, 12.45, 11.47], [12.71, 5.03, 10.12], [0.58, 4.75, 10.29], [6.84, 9.48, 5.1], [0.87, 5.84, 2.77], [2.09, 11.99, 7.3], [2.41, 2.28, 1.19], [1.42, 0.7, 5.57], [5.17, 2.09, 4.37], [6.35, 2.27, 11.28], [9.72, 0.48, 0.44], [12.86, 8.36, 0.89], [6.38, 6.4, 13.23], [4.29, 3.88, 7.78], [3.36, 5.75, 5.95], [4.69, 5.67, 2.14], [4.8, 0.3, 8.47], [10.97, 5.15, 7.05], [4.94, 9.69, 8.39], [9.23, 7.32, 13.18]]}}, "density": {"method": "The volume that VASP's r²SCAN+rVV10 gave after the learned potential's quench.", "known_error": "It was about 4% under the measured density in 32 chalcogenide glasses and films.", "g_per_cm3": 5.71}, "thermal_conductivity": {"method": "Calculated by the harmonic theory of Allen and Feldman, in r²SCAN+rVV10 without spin, by our plane-wave PAW DFT code. That relaxed the cell's atoms again at its volume, to 0.003 eV/Å, and found its force constants by perturbation theory, at 300 eV and Γ. They were interpolated to 4×4×4 wavevectors. The long-ranged forces of the Born charges are left out in this cell, where the filled and empty levels at that k-point, which may be a defect's, lie within 0.5 eV, and the levels there are smeared by 0.05 eV. A mode's diffusivity sums its couplings to the others by the heat flux, and we gave that sum's delta function a Gaussian's standard deviation of 0.28 meV, which is four spacings of the lower half of the modes. The modes have Bose–Einstein statistics, and the structure is frozen at every temperature. Anharmonicity, the long free paths of sound waves, any electrons' heat and a film's interfaces are left out.", "known_error": "It usually reads low, and it failed its check on changes. For about 35 chalcogenide glasses and films at room temperature, it gave a median of about 0.75 of the measured value, and 0.6 to 1.15 for eight in ten. Most bulk selenides read about 0.7, as did Ge₂Sb₂Te₅, the best-measured film, while one laboratory's films and two Te-rich glasses mostly read high. It followed the changes among bulk Ge–Ga–Se glasses, but among like tellurides it did worse than assuming none. Other temperatures are unchecked, and many such glasses soften or crystallise below 600 K.", "cautions": ["Some of these results are doubtful; see the notes after them."], "at_300_k_w_per_m_k": 0.158, "along_x_y_and_z_at_300_k_w_per_m_k": [0.146, 0.151, 0.177], "by_temperature_w_per_m_k": {"100 K": 0.15, "150 K": 0.155, "200 K": 0.157, "250 K": 0.158, "300 K": 0.158, "400 K": 0.159, "500 K": 0.159, "600 K": 0.159}, "notes_on_the_results": {"cautions": ["In this cell, some interpolated modes away from Γ are imaginary, and are left out."]}}, "notes_on_the_results": {"remarks": ["2 of the 6 melts showed Bragg peaks at first, and ended amorphous only when cooled again, faster."]}, "run_times": ["r²SCAN+rVV10 relaxation, perturbation theory and Allen–Feldman sums in our DFT code (100 atoms): 2,774 s on 16 vCPUs (AMD EPYC)."]}